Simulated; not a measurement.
{"formula": "NaSmTe2", "space_group": "R-3m", "property": "band gap's change with temperature", "method": {"name": "the non-adiabatic theory of Allen, Heine and Cardona, with r²SCAN's electrons and harmonic phonons from displaced atoms in a supercell", "program": "VASP 6.6.1, with our DFT code for the Born charges, the electronic permittivity and the expansion's effect on the gap; UPET 0.3.1 for the learned potentials; phonopy 4.13.0 to test the phonons; and our own scripts for the force constants, the longest polar waves, Fröhlich's estimate and the expansion", "known_error": "In our tests on tetrahedral group IV, III–V and II–VI semiconductors, 12 slopes near 300 K were typically 12% off measurement, mostly too gentle, and 15 zero-point shifts 40% off (most against the values in Miglio et al., arXiv:2011.12765), mostly too large in size, but other crystals may err far more: in LiH the method missed nearly all of the gap's measured fall from 0 to 300 K."}, "notes": ["Each shift, and each change of the cell, is from the static crystal, whose atoms are at rest. A band edge's shift is positive upward in energy. The edges' wave vectors are the ground state's, and a real or warm crystal may order its valleys otherwise. Excitons, spin–orbit coupling and the phonons' anharmonicity are left out.", "The thermal expansion is by the quasi-harmonic approximation to first order, in the learned potential PET-OMat, on a structure that the potential relaxed and DFT didn't. Its strains are put on the cell that is given, and DFT gives their effect on the gap.", "Such potentials' expansions are typically 10 to 20% off measurement, and sometimes far more, and they often err on which axis expands more.", "Of the learned potentials that we use for expansion, no other suits all its elements, to check it by.", "The phonons were calculated in one supercell, of 108 atoms and with one wave vector for its electrons, and interpolated to a mesh of 24×24×24, with a correction for longer polar waves.", "A broadening of the levels by 20 meV leaves the polar phonons' part of the slope unsure by about 20%, and usually too steep.", "With Te, spin–orbit coupling can change an edge and its shift.", "Those runs hold the 4f electrons of Sm in the core.", "The vibrations are calculated without rVV10, in the cell that was relaxed with it.", "Fröhlich's binding, αħω, is what the field of the polar phonons alone would give a carrier at its band edge, and is only for comparison. Its mass is the square of the mean of √m over directions and over the edge's bands, a polar phonon's energy from the edge.", "A band edge's k is in the reciprocal vectors of the cell that is given.", "The remaining notes are on the crystal's structure and ground state.", "Sm is calculated as trivalent, with its 4f electrons held in the core, so their moment and levels are left out. Its PAW file is pslibrary's, regenerated with an added f projector that was set by agreement with VASP.", "Sm's empty 4f level may really lie below the conduction band, and narrow the gap.", "The gap in r²SCAN+rVV10 is typically 20 to 30% too narrow, by our tests.", "With spin–orbit coupling a gap in r²SCAN+rVV10 is usually too narrow, so it needn't be nearer the real one than the gap without.", "The ground state's values with spin–orbit coupling are our DFT code's without it, plus the changes that VASP finds in r²SCAN, since our DFT code can't add it with our PAW files that hold 4f electrons in the core."], "caution": "The crystal's structure or ground state is in some doubt; see the notes after the results.", "structure": {"cell": {"a": 4.469, "c": 22.27}, "sites": [["Na", "3a", 0, 0, 0], ["Sm", "3b", 0, 0, 0.5], ["Te", "6c", 0, 0, 0.2467]], "relaxed_in": "r²SCAN+rVV10", "starting_structure": "a calculated one from the Materials Project"}, "values": {"slope_at_300_K_meV_per_K": null, "zero_point_shift_meV": null, "shift_at_300_K_meV": null, "change_from_0_to_300_K_meV": null, "band_gap_at_300_K_in_r²SCAN+rVV10_eV": null, "by_vibrations_at_a_fixed_lattice": {"slope_at_300_K_meV_per_K": -0.3, "zero_point_shift_meV": -70, "shift_at_300_K_meV": -133}, "valence_edge_at_a_fixed_lattice": {"at": "Γ", "slope_at_300_K_meV_per_K": 0.17, "zero_point_shift_meV": 36, "shift_at_300_K_meV": 73}, "conduction_edge_at_a_fixed_lattice": {"at": "the zone-boundary point k = (0, 0.5, 1)", "slope_at_300_K_meV_per_K": -0.13, "zero_point_shift_meV": -34, "shift_at_300_K_meV": -60}, "frohlich_coupling": {"hole": 1.4, "electron": 1.4}, "frohlich_binding_meV": {"hole": 31, "electron": 30}, "frohlich_mass_m_e": {"hole": 0.52, "electron": 0.49}, "mean_electronic_permittivity": 6.8, "mean_static_permittivity": 14.9, "mean_polar_phonon_meV": 21, "mean_phonon_meV": 13, "rms_displacement_along_one_axis_pm": {"Na": {"0 K": 7.8, "300 K": 15.9}, "Te": {"0 K": 4.1, "300 K": 10.9}, "Sm": {"0 K": 3.9, "300 K": 11.1}}}, "ground_state": {"method": "r²SCAN+rVV10", "program": "our DFT code", "energy_above_hull_meV_per_atom": 0, "band_gap_eV": 1.38, "band_gap_with_spin_orbit_eV": 1.08, "magnetic_order_without_4f_moments": "none"}, "notes_on_the_results": {"notes": ["The expansion changes the volume by +0.52% at 0 K and +2.17% at 300 K, by which temperature it has changed a by +0.44% and c by +1.28%.", "That would move the gap by +11 meV at 0 K and +46 meV at 300 K, with a slope of +0.125 meV/K.", "With that expansion the gap's shifts at 0 and 300 K would be −59 and −87 meV, with a slope of −0.176 meV/K. Those totals are too unsure to be among the values, and the shifts at a fixed lattice aren't those of a real crystal.", "Halving that mesh moves the shifts at 0 and 300 K by 14 and 5 meV, and the slope by 0.05 meV/K.", "In VASP's runs for the vibrations, the gap between the wave vectors of the ground state's edges is 1.40 eV before any shift.", "The remaining notes are on the crystal's structure and ground state.", "The ground state's band edges weren't searched for again with spin–orbit coupling, so its gap with that may be too wide."]}, "run_times": {"this_property": ["Our DFT code, r²SCAN single point (4 atoms, 108 k-points): 6 s on 4 vCPUs (Intel Xeon).", "Our DFT code, r²SCAN DFPT permittivity and Born charges with their ground state (4 atoms, 108 k-points, 864-point k-mesh for the field's response in a reduced basis, 1,176-point k-mesh for the sum of the electric susceptibility): 4.5 min on 4 vCPUs (AMD EPYC).", "The learned potential PET-OMat, relaxation, and quasi-harmonic phonons in supercells (4-atom unit cell): 46 s on 4 vCPUs (AMD EPYC).", "Our DFT code, r²SCAN+rVV10 single point, 4 runs (4 atoms, 338 k-points): 8 s each on 4 vCPUs (Intel Xeon), summing to 32 s.", "Our DFT code, r²SCAN+rVV10 single point with band energies, 4 runs (4 atoms, bands at 40 k-points): from 7 s (75 k-points) to 7 s (64 k-points) on 4 vCPUs (Intel Xeon), summing to 28 s."]}}